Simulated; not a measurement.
{"formula": "MgCr2O4", "space_group": "Cmcm", "property": "orbital make-up of the electronic states", "method": {"name": "r²SCAN+U (U = 1 eV on Cr), with Löwdin's projections of the states", "program": "our DFT code", "known_error": "In our tests on eleven compounds of Cr to Ni, VASP's U, which acts on other orbitals than our DFT code's, gave the d states 1 to 9 points more of the valence edge, in one made the lowest empty state another band's, and moved the d states' centre up by up to 0.4 eV and the anion's p down by up to 0.6 in the five where those were compared, while another choice of orbitals often changes a share by 10 to 60% of itself."}, "notes": ["Our DFT code projects the states on free atoms' orbitals, made orthogonal by Löwdin's method, and our own script averages over energy, so counts and shares are approximate.", "A shell's centre is the mean energy of the middle 80% of its filled states, over all its element's atoms, and its marks are the means around their 10% and 90% points. Its count includes its share of the bonds, so a formally empty shell has one too.", "What a shell has below the lowest energy that is counted, as in the 2s bands of N, O and F, is left out, so its count can be short.", "Energies are from the valence-band top, and states are counted down to −12 eV. A shell may have gaps between its marks, so its centre is a mean and needn't be a level. Weight in a distant band can pull a mark far out, and the centre too.", "The U lowers the filled states of the shell that it acts on and raises the empty ones, so these figures depend on its size.", "The shares of the highest filled and the lowest empty state are means over any states that are degenerate with them. Those within 0.3 eV can differ, since a flatter band nearby can outweigh that state.", "The rest of the states lies in shells that aren't named, such as most elements' outer s, or in no orbital, as between the atoms. Most metals' empty p shells aren't projected on, so their neighbours' counts and shares take in part of that weight.", "The remaining notes are on the crystal's structure and ground state.", "A real form can lie above another if it is made at high pressure or temperature. DFT can also misrank two forms, as r²SCAN puts rutile above anatase, and hcp Co above bcc.", "In our tests on oxides, the gap in r²SCAN with a U missed measured ones by 0.5 eV on average, and was about as often too wide as too narrow.", "r²SCAN+U can choose the wrong magnetic order, or give one to a crystal that really has none."], "caution": "The crystal's structure or ground state is in some doubt; see the notes after the results.", "structure": {"cell": {"a": 2.839, "b": 9.535, "c": 9.691}, "sites": [["Mg", "4c", 0, 0.1121, 0.25], ["Cr", "8f", 0, 0.367, 0.0719], ["O", "4a", 0, 0, 0], ["O", "4c", 0, 0.4617, 0.25], ["O", "8f", 0, 0.2718, 0.6142]], "relaxed_in": "r²SCAN+U (U = 1 eV on Cr)", "starting_structure": "a calculated one from the Materials Project"}, "values": {"filled_shells": {"Cr 3d": {"electrons_per_atom": 4.1, "centre_eV": -2.48, "lower_mark_eV": -5.7, "upper_mark_eV": -0.4}, "O 2p": {"electrons_per_atom": 5.1, "centre_eV": -3.7, "lower_mark_eV": -5.9, "upper_mark_eV": -1.3}}, "shares_within_0.3_eV_of_the_valence_band_top_percent": {"Cr 3d": 53, "O 2p": 42, "the rest": 5}, "shares_within_0.3_eV_of_the_conduction_band_bottom_percent": {"Cr 3d": 77, "O 2p": 16, "the rest": 7}, "shares_of_the_highest_filled_state_percent": {"Cr 3d": 48, "O 2p": 47, "the rest": 4}, "shares_of_the_lowest_empty_state_percent": {"Cr 3d": 78, "O 2p": 12, "the rest": 10}}, "ground_state": {"method": "r²SCAN+U", "program": "our DFT code", "energy_above_hull_meV_per_atom": 97, "magnetic_order": "antiferromagnetic"}, "notes_on_the_results": {"notes": ["The remaining notes are on the crystal's structure and ground state.", "The crystal lies 97 meV per atom above another structure of this formula, a measured one (COD 1543900) in space group Fd-3m.", "In rougher runs, whose k-points may differ, another magnetic order has nearly the lowest one's energy, and a gap in r²SCAN+U that is about 0.4 eV narrower."]}, "run_times": {"this_property": ["Our DFT code, r²SCAN+U single point with density of states (28 atoms, 90 k-points, 720-point k-mesh for the density of states, spin-polarised): 2.0 min on 16 vCPUs (AMD EPYC)."]}}